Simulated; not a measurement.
{"formula": "Lu3CuO6", "space_group": "P-1", "property": "elastic stiffness", "method": {"name": "r²SCAN, from the stresses under strains of about 1% with the atoms relaxed, at 0 K", "program": "dft", "known_error": "In our tests of r²SCAN on semiconductors and insulators without moments, the bulk modulus was typically 6% from the measured one (167 crystals), and the shear modulus 4%, mostly too high (57)."}, "notes": ["The constants are the independent ones, in Voigt's notation, with x along a and y in the plane of a and b.", "The first three moduli are a polycrystal's, as Hill's means of Reuss's and Voigt's bounds, and they give the sound speeds and the Debye temperature. The hydrostatic bulk modulus is a single crystal's, in the limit of zero pressure. The minimum conductivity is Cahill's estimate of what vibrations alone would carry in the same solid fully disordered, at high temperature, and isn't the crystal's.", "An elastically stable crystal can still have unstable vibrations.", "The remaining notes are on the crystal's structure and ground state.", "In our tests on oxides and fluorides of Cu or Ag that is beyond divalent, the gap in r²SCAN was typically 45 to 65% narrower than HSE06's, which may itself be too wide."], "structure": {"cell": {"a": 3.459, "b": 5.314, "c": 6.786, "alpha": 90.28, "beta": 102.15, "gamma": 91.86}, "sites": [["Lu", "1a", 0, 0, 0], ["Lu", "2i", 0.3912, 0.4658, 0.7314], ["Cu", "1b", 0, 0, 0.5], ["O", "2i", 0.1253, 0.8111, 0.2967], ["O", "2i", 0.155, 0.3019, 0.3939], ["O", "2i", 0.4742, 0.7417, 0.9729]], "relaxed_in": "r²SCAN", "starting_structure": "a calculated one, made by putting other elements into a structure from the Materials Project or the Crystallography Open Database and relaxing it with the learned potential PET-OMat"}, "values": {"bulk_modulus_GPa": 168, "shear_modulus_GPa": 75.7, "young_modulus_GPa": 197, "poisson_ratio": 0.3, "elastically_stable": true, "elastic_constants_GPa": {"C11": 261, "C12": 106, "C13": 128, "C22": 376, "C23": 96.2, "C33": 241, "C44": 74.4, "C55": 96.3, "C66": 51.4, "C14": 5.4, "C15": -9.2, "C16": -8.2, "C24": 1.9, "C25": -8.6, "C26": 8.8, "C34": -11.7, "C35": -27.5, "C36": -2.5, "C45": 7.5, "C46": -6.6, "C56": -11.2}, "density_g_per_cm3": 9.33, "hydrostatic_bulk_modulus_GPa": 164, "bulk_modulus_bounds_GPa": [164, 171], "shear_modulus_bounds_GPa": [70.5, 80.9], "universal_anisotropy_index": 0.78, "bulk_over_shear_modulus": 2.21, "young_moduli_along_x_y_z_GPa": [181, 319, 165], "linear_compressibilities_along_x_y_z_per_TPa": [2.0, 1.43, 2.65], "longitudinal_sound_speed_km_per_s": 5.37, "transverse_sound_speed_km_per_s": 2.85, "mean_sound_speed_km_per_s": 3.18, "debye_temperature_K": 412, "minimum_lattice_thermal_conductivity_W_per_m_K": 1.2}, "ground_state": {"method": "r²SCAN", "program": "dft", "energy_above_hull_meV_per_atom": 25, "magnetic_order": "none"}, "run_times": {"this_property": ["r²SCAN relaxation in a fixed cell for the elastic constants, 13 runs (10 atoms, 400 k-points): from 13 s (2 steps) to 50 s (4 steps) on 16 vCPUs, summing to 5.3 min."]}}